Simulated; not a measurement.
{"formula": "Zr4CoRu3", "space_group": "P4/mmm", "property": "electric field gradients and quadrupole couplings", "method": {"name": "r²SCAN", "program": "dft", "known_error": "In our tests on 74 crystals, none a known magnet or with a U, 83 quadrupole couplings lay typically 10% from the measured ones, but small ones can be far off, and in four salts with nearly degenerate d orbitals Fe's Mössbauer splittings were mostly 1.6 to 3 times too large."}, "notes": ["The gradients are for atoms at rest. Vzz is the tensor's principal value of largest size. A coupling is the size of eQVzz/h, for the isotope's tabulated quadrupole moment Q (Stone, IAEA, INDC(NDS)-0833, 2021). A site's number counts its element's sites in the structure's order.", "The gradients are those of the magnetic state, whose order, uneven filling of the orbitals or slight distortion can give a site a gradient or an asymmetry that the structure's symmetry forbids. Where it makes a site's atoms differ, the largest is given. An NQR line leaves out the hyperfine field of that order, which would split it.", "The remaining notes are on the crystal's structure and ground state.", "r²SCAN puts the magnetic metals Cr, Fe and Co too low in energy beside many of their compounds, so one that has been made can seem unstable, most of all where that element is among its competing phases.", "r²SCAN can give a metal moments that are too large, or that the real one lacks, and can choose the wrong order."], "structure": {"cell": {"a": 3.242, "c": 13.048}, "sites": [["Zr", "2g", 0, 0, 0.1227], ["Zr", "2g", 0, 0, 0.3742], ["Co", "1c", 0.5, 0.5, 0], ["Ru", "1d", 0.5, 0.5, 0.5], ["Ru", "2h", 0.5, 0.5, 0.2493]], "relaxed_in": "r²SCAN", "starting_structure": "a calculated one from the Alexandria database"}, "values": {"sites": {"Zr1": {"Vzz_1e21_V_per_m2": null}, "Zr2": {"Vzz_1e21_V_per_m2": -0.33, "asymmetry": 0.0, "isotope": "91Zr", "quadrupole_coupling_size_MHz": 1.39, "highest_NQR_line_MHz": 0.416}, "Co": {"Vzz_1e21_V_per_m2": 0.45, "asymmetry": 0.0, "Vzz_axis": "along c", "isotope": "59Co", "quadrupole_coupling_size_MHz": 4.52, "highest_NQR_line_MHz": 0.97}, "Ru1": {"Vzz_1e21_V_per_m2": null}, "Ru2": {"Vzz_1e21_V_per_m2": 0.27, "asymmetry": 0.0, "isotope": "101Ru", "quadrupole_coupling_size_MHz": 3.01, "highest_NQR_line_MHz": 0.903}}}, "ground_state": {"method": "r²SCAN", "program": "dft", "energy_above_hull_meV_per_atom": 7, "magnetic_order": "ferromagnetic"}, "notes_on_the_results": {"notes": ["In 10²¹ V/m², Vzz comes out as −0.17 (asymmetry 0.00) at Zr1 and +0.33 (asymmetry 0.00) at Ru1. That isn't given as a value, since it changes much with the k-points.", "By Löwdin's projections, Co's d orbitals hold 7.75 electrons, and dxy + dx²−y² − (dxz + dyz)/2 − dz² is −0.02, with z along the axis of Vzz. These counts move charge from anions to cations, so they compare only between sites with like neighbours, and to about 0.03 electron. A positive imbalance makes Vzz more positive, but uneven p orbitals, which aren't counted, often outweigh it.", "At Zr2 and Ru2, a coarser mesh of k-points may change the gradient by up to a quarter, or by 0.04 × 10²¹ V/m² where it is small."]}, "run_times": {"this_property": ["r²SCAN single point with electric field gradients, 2 runs (8 atoms, spin-polarised): 42 s (1,350 k-points) and 68 s (2,888 k-points) on 16 vCPUs (AMD EPYC).", "r²SCAN single point (8 atoms, 1,024 k-points, spin-polarised): 38 s on 16 vCPUs (AMD EPYC).", "Together these used 39 vCPU-minutes."]}}